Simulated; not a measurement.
{"formula": "Ir11Zn6B5", "space_group": "Pmm2", "property": "relaxed structure and formation energy", "method": {"name": "r²SCAN", "program": "our DFT code", "known_error": "On alloys and other crystals with few anions or none in our tests, it missed measured formation enthalpies by 0.05 eV per atom and volumes by 1.5% on average. Its competing phases and elements may have used any of our builds. Put on one zero, their energies agreed within 0.13 meV per atom in nine of ten, but about one magnetic run in fifty ended in another state."}, "notes": ["A learned potential took the relaxation's first steps, and DFT finished it. No distortion of lower symmetry was looked for, except any that an order of spins or orbitals brings, so the crystal may be unstable against one.", "The values with spin–orbit coupling rest on a further run, with no atom moved. All the others leave it out. In our tests on six compounds, our DFT code and VASP differed by 0.01 eV per atom on average in the coupling's effect on the formation energy.", "The hull is built from a list of measured and predicted phases of these elements, in the same method. Most of those were relaxed by a learned potential and then loosely by DFT, which in a few left the potential's cell as it was.", "In our tests the cohesive energies of 22 transition metals missed by 0.4 eV per atom on average, and a compound carries its elements' errors in proportion.", "The states at the Fermi level are averaged over about 0.1 eV.", "A label such as Ir1 counts that element's sites, in the structure's order.", "The formation energy is relative to fcc Ir, hcp Zn and α-rhombohedral B.", "Our list of phases has no other structure of this formula, so none was compared.", "The relaxed crystal is itself among the listed phases, one from the Materials Project."], "structure": {"cell": {"a": 2.871, "b": 11.275, "c": 8.436}, "sites": [["Ir", "1a", 0, 0, 0], ["Ir", "2g", 0, 0.1204, 0.2742], ["Ir", "2g", 0, 0.1207, 0.7038], ["Ir", "2g", 0, 0.319, 0.5016], ["Ir", "2g", 0, 0.35, 0.8337], ["Ir", "2g", 0, 0.3594, 0.1783], ["Zn", "1c", 0.5, 0, 0.4842], ["Zn", "1d", 0.5, 0.5, 0.0006], ["Zn", "1d", 0.5, 0.5, 0.3601], ["Zn", "1d", 0.5, 0.5, 0.6578], ["Zn", "2h", 0.5, 0.2007, 0.0149], ["B", "1c", 0.5, 0, 0.8198], ["B", "2h", 0.5, 0.2562, 0.3157], ["B", "2h", 0.5, 0.2662, 0.6843]], "relaxed_in": "r²SCAN", "before_relaxation": {"source": "a calculated one from the Materials Project", "space_group": "Pmm2", "cell": {"a": 2.876, "b": 11.299, "c": 8.464}, "sites": [["Ir", "1a", 0, 0, 0], ["Ir", "2g", 0, 0.1195, 0.275], ["Ir", "2g", 0, 0.1206, 0.7038], ["Ir", "2g", 0, 0.3186, 0.5016], ["Ir", "2g", 0, 0.3499, 0.8343], ["Ir", "2g", 0, 0.3583, 0.1776], ["Zn", "1c", 0.5, 0, 0.4858], ["Zn", "1d", 0.5, 0.5, 0.0011], ["Zn", "1d", 0.5, 0.5, 0.3595], ["Zn", "1d", 0.5, 0.5, 0.6575], ["Zn", "2h", 0.5, 0.2001, 0.0147], ["B", "1c", 0.5, 0, 0.8208], ["B", "2h", 0.5, 0.2567, 0.3165], ["B", "2h", 0.5, 0.2665, 0.6847]]}}, "values": {"formation_energy_eV_per_atom": -0.313, "energy_above_hull_meV_per_atom": 0, "cohesive_energy_eV_per_atom": 5.68, "band_gap_eV": 0.0, "states_at_fermi_level_per_eV_per_atom": 0.25, "unenhanced_sommerfeld_coefficient_mJ_per_K2_per_mol_of_atoms": 0.6, "density_g_per_cm3": 15.57, "volume_Å3_per_atom": 12.41, "magnetic_order": "none", "formation_energy_with_spin_orbit_eV_per_atom": -0.293, "band_gap_with_spin_orbit_eV": 0.0, "states_at_fermi_level_with_spin_orbit_per_eV_per_atom": 0.26, "dimensions_of_bonding": 3, "is_polar": true, "nearest_neighbours_Å": {"Ir–B": 2.09, "Zn–Zn": 2.51, "Ir–Zn": 2.61, "Zn–B": 2.61}, "neighbours": {"Ir1 and Ir2": "2 B at 2.09 to 2.13 Å (85 to 87° apart), 6 Ir at 2.68 to 2.95 Å and 4 Zn at 2.65 to 2.77 Å", "Ir3": "4 B (2 at 2.19 and 2 at 2.21 Å), 4 Zn (2 at 2.71 and 2 at 3.12 Å) and 6 Ir at 2.72 to 2.87 Å", "Ir4": "4 B (2 at 2.19 and 2 at 2.24 Å), 6 Ir at 2.77 to 2.95 Å and 4 Zn (2 at 2.77 and 2 at 2.82 Å)", "Ir5 and Ir6": "2 B at 2.13 to 2.18 Å (82 to 85° apart), 6 Zn at 2.61 to 2.69 Å and 5 Ir at 2.77 to 2.91 Å", "Zn1": "8 Ir (4 at 2.65 and 4 at 2.71 Å), 1 B at 2.83 Å and 2 Zn at 2.87 Å [2 more B at 3.22 Å]", "Zn2": "8 Ir (4 at 2.61 and 4 at 2.63 Å) and 4 Zn (2 at 2.87, 1 at 2.89 and 1 at 3.03 Å)", "Zn3": "4 Zn (1 at 2.51, 2 at 2.87 and 1 at 3.03 Å), 8 Ir (4 at 2.63 and 4 at 2.77 Å) and 2 B at 2.77 Å", "Zn4": "4 Zn (1 at 2.51, 2 at 2.87 and 1 at 2.89 Å), 2 B at 2.65 Å and 8 Ir (4 at 2.67 and 4 at 2.82 Å)", "Zn5": "3 B (1 at 2.61, 1 at 2.80 and 1 at 2.89 Å), 10 Ir (8 at 2.68 to 2.77 and 2 at 3.12 Å) and 2 Zn at 2.87 Å", "B1": "6 Ir (2 at 2.09 and 4 at 2.21 Å) and 3 Zn (2 at 2.80 and 1 at 2.83 Å) [BIr₆ trigonal prism]", "B2 and B3": "6 Ir at 2.13 to 2.24 Å and 2 Zn at 2.61 to 2.89 Å"}, "lowest_mixture_of_other_formulas": [{"formula": "Ir7Zn5B3", "space_group": "Pmma", "share_of_atoms": 0.639, "formation_energy_eV_per_atom": -0.318, "structure_is_from": "the Materials Project"}, {"formula": "Ir9Zn3B5", "space_group": "P-62m", "share_of_atoms": 0.338, "formation_energy_eV_per_atom": -0.297, "structure_is_from": "our own calculations"}, {"formula": "Ir", "share_of_atoms": 0.023}], "energy_above_that_mixture_meV_per_atom": -9}, "notes_on_the_results": {"notes": ["No lower state came from starting with parallel spins."]}, "run_times": {"relaxation_and_ground_state": ["The learned potential PET-MAD, first guess at the structure, which DFT may not use (22 atoms): 13 s on 4 vCPUs (AMD EPYC).", "Our DFT code, r²SCAN single point, 5 runs (22 atoms): from 51 s (32 k-points, spin-polarised) to 2.3 min (144 k-points, light settings) on 4 vCPUs, summing to 6.5 min.", "Our DFT code, r²SCAN relaxation (22 atoms, 162 k-points, 5 steps): 68 s on 4 vCPUs (Intel Xeon 6975P-C).", "Our DFT code, r²SCAN single point with band energies (22 atoms, 168 k-points, bands at 180 k-points): 1.9 min on 4 vCPUs (Intel Xeon Platinum 8488C).", "Our DFT code, r²SCAN single point with density of states (22 atoms, 72 k-points, 576-point k-mesh for the density of states): 73 s on 4 vCPUs (Intel Xeon 6975P-C).", "Our DFT code, r²SCAN+SOC single point with density of states (22 atoms, 72 k-points, 576-point k-mesh for the density of states): 2.7 min on 16 vCPUs (Intel Xeon).", "Together these used 87 vCPU-minutes."]}}